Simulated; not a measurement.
{"formula": "Y3RuIn3Sn2", "space_group": "P-62m", "property": "electric field gradients and quadrupole couplings", "method": {"name": "r²SCAN", "program": "dft", "known_error": "In our tests on 74 crystals, 83 quadrupole couplings of various elements lay typically 10% from the measured ones, and within 25% four times in five, though small ones can be far off."}, "notes": ["The gradients are for atoms at rest. Vzz is the tensor's principal value of largest size. A coupling is the size of eQVzz/h, for the isotope's tabulated quadrupole moment Q (Stone, IAEA, INDC(NDS)-0833, 2021).", "Spin–orbit coupling is left out, which can move the gradients at and beside In and Sn. In our tests it moved some heavy elements' by next to nothing, and Bi's in Bi₂Se₃ by over half."], "caution": "Some of these results are doubtful; see the notes after them.", "values": {"sites": {"Y": {"Vzz_1e21_V_per_m2": -2.89, "asymmetry": 0.91}, "Ru": {"Vzz_1e21_V_per_m2": 4.58, "asymmetry": 0.0, "isotope": "101Ru", "quadrupole_coupling_size_MHz": 51.0, "highest_NQR_line_MHz": 15.3}, "In": {"Vzz_1e21_V_per_m2": -18.7, "asymmetry": 0.13, "Vzz_axis": "along c", "isotope": "115In", "quadrupole_coupling_size_MHz": 348, "highest_NQR_line_MHz": 58.0}, "Sn": {"Vzz_1e21_V_per_m2": -12.4, "asymmetry": 0.0}}}, "structure": {"cell": {"a": 7.553, "c": 4.423}, "sites": [["Y", "3f", 0.3893, 0, 0], ["Ru", "1a", 0, 0, 0], ["In", "3g", 0.7678, 0, 0.5], ["Sn", "2d", "1/3", "2/3", 0.5]], "relaxed_in": "r²SCAN", "starting_structure": "a calculated one from the Alexandria database"}, "ground_state": {"method": "r²SCAN", "program": "dft", "energy_above_hull_meV_per_atom": 0, "magnetic_order": "none"}, "notes_on_the_results": {"notes": ["By Löwdin's projections, In's p orbital along the axis of Vzz holds 0.94 electrons, and the two across it 0.65 each on average. These counts move charge from anions to cations, so they compare only between sites with like neighbours, and to about 0.03 electron. In our tests such counts followed large changes of a gradient, but not always those of about 10%.", "At Y, Ru and Sn, a coarser mesh of k-points may change the gradient by up to a quarter, or by 0.04 × 10²¹ V/m² where it is small.", "Where the asymmetry is near 1, Vzz's sign and axis say little."]}, "run_times": {"this_property": ["r²SCAN single point with electric field gradients (9 atoms, 2,299 k-points): 21 s on 16 vCPUs (AMD EPYC).", "r²SCAN single point with electric field gradients (9 atoms, 1,215 k-points): 46 s on 4 vCPUs (AMD EPYC).", "r²SCAN single point (9 atoms, 539 k-points): 41 s on 4 vCPUs (AMD EPYC).", "Together these used 11 vCPU-minutes."]}}